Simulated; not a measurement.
{"formula": "GeAsS", "space_group": "Pnna", "property": "Seebeck coefficient against doping and temperature", "of": {"carriers": "electrons"}, "method": {"name": "Boltzmann equation at a constant relaxation time, on HSE06's bands with spin–orbit coupling, as our own script fitted them to its levels and r²SCAN's", "program": "The DFT code and BoltzTraP2 26.3.1", "known_error": "In our only tests with gaps over 1 eV in r²SCAN, on three oxides and TiCoSb, whose gaps reach 2.2 eV, it fell short of all 14 measured coefficients, typically by a third. Our checks add no k-points between the lines that a note describes, so a value can occasionally be off by several times what they show, above all where many bands cross near an edge, as in a supercell."}, "notes": ["Each mass is that of one parabolic band with as many electrons and the same conductivity or Seebeck coefficient.", "The values without an axis are for grains of all orientations side by side.", "While one sign of carrier conducts, the coefficient depends on how the relaxation time changes with energy, and not on its length. The second set of values has scattering in proportion to the density of states, which in doped crystals missed measurements by more, nearly always falling short, and sometimes had the wrong sign.", "The highest power factor is sought among the dopings of 10¹⁷ to 10²¹ per cm³ that give the coefficient the carriers' own sign, and leave the Fermi level within 0.5 eV of the gap.", "Doping only moves the Fermi level in the static crystal's bands, which is crude at 10²¹ per cm³. Phonon drag and polarons are left out, and whether the crystal can be so doped or so heated isn't calculated.", "The remaining notes are on the crystal's structure and ground state.", "The gap in r²SCAN+rVV10 is typically 20 to 30% too narrow, by our tests."], "values": {"net_doping_per_cm3": [1e+18, 1e+19, 1e+20, 1e+21], "seebeck_coefficient_microvolt_per_K": {"300 K": [-538, -343, -172, -58], "600 K": [-652, -455, -264, -100], "900 K": [-705, -507, -311, -127]}, "seebeck_coefficient_with_scattering_by_density_of_states_microvolt_per_K": {"300 K": [-454, -259, -93, -26], "600 K": [-567, -370, -184, -57], "900 K": [-635, -437, -245, -88]}, "seebeck_coefficient_by_axis_microvolt_per_K": {"a": {"300 K": [-542, -347, -176, -67], "600 K": [-662, -465, -274, -110], "900 K": [-715, -517, -321, -135]}, "b": {"300 K": [-534, -340, -171, -57], "600 K": [-652, -455, -264, -101], "900 K": [-706, -508, -312, -129]}, "c": {"300 K": [-537, -342, -168, -49], "600 K": [-644, -446, -254, -89], "900 K": [-694, -495, -299, -115]}}, "conductivity_over_relaxation_time_1e18_per_ohm_m_s": {"300 K": [0.053, 0.52, 4.8, 33], "600 K": [0.041, 0.4, 3.9, 30], "900 K": [0.033, 0.33, 3.2, 27]}, "conductivity_over_relaxation_time_by_axis_1e18_per_ohm_m_s": {"a": {"300 K": [0.049, 0.48, 4.5, 35], "600 K": [0.04, 0.4, 3.8, 32], "900 K": [0.034, 0.34, 3.3, 29]}, "b": {"300 K": [0.054, 0.54, 4.8, 34], "600 K": [0.041, 0.41, 3.9, 31], "900 K": [0.034, 0.34, 3.3, 27]}, "c": {"300 K": [0.055, 0.55, 5.0, 31], "600 K": [0.041, 0.41, 3.9, 28], "900 K": [0.032, 0.32, 3.1, 24]}}, "fermi_level_above_the_conduction_band_bottom_eV": {"300 K": [-0.09, -0.03, 0.04, 0.18], "600 K": [-0.26, -0.14, -0.01, 0.16], "900 K": [-0.45, -0.27, -0.09, 0.14]}, "conductivity_mass_in_electron_masses": {"300 K": [0.53, 0.54, 0.59, 0.85], "600 K": [0.69, 0.7, 0.72, 0.93], "900 K": [0.85, 0.85, 0.87, 1.1]}, "seebeck_mass_in_electron_masses": {"300 K": [1.4, 1.4, 1.6, 2.0], "600 K": [1.7, 1.7, 1.8, 1.8], "900 K": [1.7, 1.7, 1.7, 1.6]}, "highest_power_factor_over_relaxation_time_1e10_W_per_m_K2_s": {"300 K": 15, "600 K": 36, "900 K": 48}, "doping_at_that_power_factor_per_cm3": {"300 K": 3e+20, "600 K": 4e+20, "900 K": 5e+20}, "seebeck_coefficient_at_that_power_factor_microvolt_per_K": {"300 K": -117, "600 K": -156, "900 K": -174}, "gap_of_these_bands_eV": 2.58}, "structure": {"cell": {"a": 4.981, "b": 10.004, "c": 11.635}, "sites": [["Ge", "4c", 0.25, 0, 0.2373], ["Ge", "4d", 0.6909, 0.25, 0.25], ["As", "8e", 0.0814, 0.5897, 0.8751], ["S", "8e", 0.0743, 0.651, 0.3811]], "relaxed_in": "r²SCAN+rVV10", "starting_structure": "a guess, made by putting other elements into another crystal's structure, and relaxing or resizing it with learned potentials"}, "ground_state": {"method": "r²SCAN+rVV10", "program": "dft", "energy_above_hull_meV_per_atom": 0, "magnetic_order": "none"}, "notes_on_the_results": {"notes": ["The bands are r²SCAN's, corrected by a fit to HSE06's own levels at 36 k-points. Near the edges the fit misses a point that is left out of it by about 7 meV, on average.", "The bands have a gap of 2.58 eV, against a gap of 2.12 eV in r²SCAN with spin–orbit coupling.", "Within 0.3 eV of their bottom, the conduction bands have minima at a point near k = (0.26, 0.36, 0.5) (4 valleys), at a point near k = (0.14, 0, 0) (2 valleys, 0.05 eV higher), at a point near k = (0.25, 0.5, 0.5) (2 valleys, 0.09 eV higher), at a point near k = (0.12, 0.14, 0) (2 valleys, 0.16 eV higher) and further off at other points. Here k is in the reciprocal axes of the conventional cell. Valleys with a barrier of under 15 meV between them count as one. Where two bands cross, the interpolation can make the crossing look like a valley.", "The sums count the calculated bands' states within 1.2 eV of the band edges, with BoltzTraP2's limit on the Fermi function's argument (fd._FD_XMAX) set to 60. For the second set, our script finds the mean squared velocity at each energy in bins of 0.005 meV, on up to eight randomly shifted k-meshes.", "BoltzTraP2 interpolated the bands from 437 k-points that symmetry leaves distinct, and misses further points near the edges by about 3 meV. The crystal's lattice planes lie up to 11.6 Å apart, so each k-point near a band edge was put on a line of 12 across the zone, at right angles to those planes. As a check, the sums were repeated with lines of half as many, and with a Fourier series that is smoother from one line to the next, each time with other random shifts. That changes the given tables of Seebeck coefficients and conductivities by 1% or less, with a coefficient's size taken as at least 86 μV/K and at most 500."]}, "run_times": {"this_property": ["r²SCAN single point (24 atoms, 16 k-points): 14 s on 4 vCPUs (AMD EPYC).", "r²SCAN single point (24 atoms, 72 k-points): 11 s on 16 vCPUs (AMD EPYC).", "r²SCAN single point with band energies, 3 runs (24 atoms, 16 k-points): from 9 s (bands at 20 k-points) to 19 s (bands at 53 k-points) on 16 vCPUs (AMD EPYC), summing to 42 s.", "r²SCAN single point with band energies (24 atoms, 16 k-points, bands at 10 k-points): 21 s on 4 vCPUs (AMD EPYC).", "r²SCAN+SOC single point with band energies, 10 runs (24 atoms, 16 k-points): from 12 s (bands at 1 k-point) to 63 s (bands at 41 k-points) on 16 vCPUs (AMD EPYC), summing to 6.7 min.", "Gaussian-process model of a hybrid's correction to the bands, 3 runs: 1 to 3 s each on 4 vCPUs (Intel Xeon), summing to 6 s.", "HSE06+SOC single point with band energies, 5 runs (24 atoms, 8 k-points, bands at 6 k-points, light settings): 1.9 to 2.1 min each on 32 vCPUs (AMD EPYC), summing to 10 min.", "r²SCAN+SOC single point with band energies, 5 runs (24 atoms, 16 k-points): from 71 s (bands at 53 k-points) to 2.6 min (bands at 54 k-points) on 16 vCPUs (Intel Xeon), summing to 9.9 min.", "BoltzTraP2, band interpolation and Boltzmann transport, 3 runs (24 atoms, 24 bands): from 22 s to 43 s (both of those: 437 irreducible k-points) on 4 vCPUs (AMD EPYC), summing to 1.7 min.", "BoltzTraP2, band interpolation and search for valleys (24 atoms, 24 bands, 176 irreducible k-points): 9 s on 4 vCPUs (AMD EPYC).", "Together these used 10 vCPU-hours."]}}